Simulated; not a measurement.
{"material": "amorphous N₅₂Si₄₈ at 2.539 g/cm³", "nominal_atomic_percent": {"N": 52.0, "Si": 48.0}, "how_its_cells_were_made": "Learned potentials (NEPs) cooled 6 melts of about 100 atoms (starting temperature 4000 to 4500 K) at 7.4 to 30 K/ps, at the stated density. Of several coolings of each, the amorphous one of lowest energy was annealed by the learned potential PET-MAD. The amorphous ones were 4 from NEP89 and 2 from the NEP fitted to PBEsol. VASP, in r²SCAN+rVV10 without spin, then relaxed each glass's atoms at 0 K. Springs hindered gas molecules from forming while it was hot. The density is an input. So fast a quench leaves far more dangling bonds than a real film has, and the composition may really crystallise or unmix.", "cell": "Number 2 of 6. One cell's values scatter about the glass's.", "atoms_in_the_cell": {"N": 52, "Si": 48}, "structure": {"method": "A learned potential's quench, last relaxed in r²SCAN+rVV10 by our DFT code.", "cubic_cell_side_angstrom": 11.074, "positions_angstrom": {"N": [[6.61, 9.87, 1.41], [9.75, 4.27, 6.6], [10.01, 7.13, 6.28], [1.33, 3.04, 9.95], [9.89, 4.19, 10.66], [0.98, 5.6, 7.46], [6.22, 1.7, 2.03], [9.42, 6.09, 1.88], [3.78, 6.0, 6.46], [9.8, 2.1, 8.72], [3.48, 1.55, 3.17], [6.04, 6.61, 8.66], [3.95, 2.19, 0.2], [8.7, 0.12, 1.73], [5.77, 3.99, 7.15], [10.51, 9.86, 5.54], [1.58, 8.66, 10.64], [1.1, 0.05, 7.43], [8.07, 4.43, 8.54], [6.13, 9.6, 8.47], [7.29, 4.28, 1.34], [7.67, 3.05, 4.06], [9.91, 10.0, 8.66], [3.27, 9.67, 8.54], [3.14, 1.42, 8.7], [9.23, 2.86, 2.02], [9.36, 1.38, 4.65], [3.21, 4.15, 8.04], [0.89, 8.36, 7.82], [1.12, 2.77, 7.01], [4.98, 5.43, 10.91], [4.89, 8.25, 10.62], [7.98, 0.05, 10.12], [7.9, 8.4, 4.98], [1.71, 3.7, 3.36], [4.32, 8.3, 2.35], [3.09, 6.89, 9.04], [9.92, 6.83, 9.04], [3.0, 0.84, 6.04], [8.83, 8.64, 0.02], [3.48, 6.04, 3.8], [3.82, 3.47, 5.14], [7.83, 2.08, 6.76], [5.9, 1.61, 8.71], [7.15, 11.06, 4.09], [8.01, 6.01, 10.76], [0.28, 1.09, 2.85], [10.4, 1.24, 10.97], [5.08, 10.99, 10.3], [5.69, 1.56, 5.62], [6.73, 7.15, 1.42], [4.34, 3.93, 2.26]], "Si": [[9.04, 5.71, 5.78], [9.56, 0.5, 9.51], [8.09, 10.14, 0.49], [4.7, 9.56, 9.51], [10.7, 2.73, 10.11], [9.45, 2.92, 3.87], [0.03, 9.82, 7.33], [4.07, 1.71, 4.97], [2.38, 3.08, 0.32], [3.08, 6.98, 2.27], [3.67, 5.0, 0.98], [0.3, 4.4, 4.13], [1.21, 8.67, 1.15], [6.5, 0.06, 9.27], [4.45, 1.42, 9.81], [1.29, 1.23, 6.16], [4.68, 6.74, 9.8], [11.01, 6.95, 7.67], [6.53, 5.61, 0.57], [10.02, 1.23, 1.59], [4.32, 9.05, 4.03], [8.89, 3.11, 7.61], [7.32, 2.98, 2.39], [2.68, 5.78, 7.8], [6.94, 7.12, 5.92], [6.69, 9.46, 4.4], [6.98, 8.1, 8.11], [10.04, 6.34, 3.53], [5.58, 8.44, 1.21], [2.13, 8.42, 9.09], [8.39, 7.19, 0.89], [7.05, 0.18, 2.39], [9.09, 5.39, 9.62], [4.54, 2.22, 1.88], [10.79, 0.46, 4.6], [9.08, 8.45, 9.31], [9.03, 4.49, 1.08], [6.68, 5.19, 7.92], [7.5, 1.56, 5.06], [0.42, 4.26, 6.45], [2.8, 0.06, 7.7], [9.71, 8.34, 5.05], [4.35, 6.88, 5.07], [3.36, 4.31, 3.69], [6.17, 2.27, 7.14], [2.18, 2.85, 8.43], [4.18, 4.32, 6.58], [1.8, 2.1, 2.59]]}}, "density": {"method": "It's an input.", "g_per_cm3": 2.54}, "pressure": {"method": "The static pressure at that density, in r²SCAN+rVV10 by our DFT code.", "known_error": "It was within 1.5 GPa of VASP's in 19 films. It depends on the quench, and isn't a prediction of a deposited film's stress.", "gpa": -6.9}, "thermal_conductivity": {"method": "Calculated by the harmonic theory of Allen and Feldman, in r²SCAN+rVV10 without spin, by our plane-wave PAW DFT code. That relaxed the cell's atoms again at its volume, to 0.003 eV/Å, and found its force constants by perturbation theory, at 500 eV and the k-point (¼, ¼, ¼). They were interpolated to 4×4×4 wavevectors. The long-ranged forces of the Born charges are left out in this cell, where the filled and empty levels at that k-point, which may be a defect's, lie within 0.5 eV, and the levels there are smeared by 0.05 eV. A mode's diffusivity sums its couplings to the others by the heat flux, and we gave that sum's delta function a Gaussian's standard deviation of 1.6 meV, which is four spacings of the lower half of the modes. The modes have Bose–Einstein statistics, and the structure is frozen at every temperature. Anharmonicity, the long free paths of sound waves, any electrons' heat and a film's interfaces are left out.", "known_error": "It failed its check, and can read far too low. For 17 films of silicon nitride, silicon and carbon at room temperature, it gave a median 0.7 of the measured value, and 0.4 to 1.0 for eight in ten. It told them apart no better than one constant does. Hydrogenated silicon came out at a third of the measured value, and a bulk diamond-like carbon at under a tenth. Three carbon films read 0.8 to 1.5 at room temperature, and 0.4 to 0.9 at 100 K.", "cautions": ["Some of these results are doubtful; see the notes after them."], "at_300_k_w_per_m_k": 1.05, "along_x_y_and_z_at_300_k_w_per_m_k": [1.0, 1.15, 0.994], "by_temperature_w_per_m_k": {"100 K": 0.423, "150 K": 0.661, "200 K": 0.835, "250 K": 0.959, "300 K": 1.05, "400 K": 1.16, "500 K": 1.23, "600 K": 1.27}, "notes_on_the_results": {"cautions": ["In this cell, halving or doubling the Gaussian changes the value at 100 K by 13%."]}}, "notes_on_the_results": {"remarks": ["The cells that count have small voids, as 2% of their volume lies over 2.5 Å from any atom."]}, "run_times": ["r²SCAN+rVV10 relaxation, perturbation theory and Allen–Feldman sums in our DFT code (100 atoms): 553 s on 16 vCPUs (AMD EPYC)."]}